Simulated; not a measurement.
{"formula": "CuAlS2", "space_group": "I-42d", "property": "the gap and the moments in a hybrid functional", "method": {"name": "a hybrid functional, starting from the crystal as relaxed in r²SCAN", "program": "dft", "settings": {"hybrid": "PBE0"}, "run_in": "PBE0", "as_run": ["The DFT code calculated the crystal as relaxed in r²SCAN, with no atom moved, in PBE0, which has 25% exact exchange at every range, with the rest of exchange and correlation from PBE."], "in_general": "Bands and any moments are made self-consistent in the hybrid from the ground state's magnetic order, with atoms held and without spin–orbit coupling. The less a crystal screens, the more exact exchange it needs. In our tests against 125 nonmagnetic solids' measured gaps, HSE06 was mostly nearer where PBE0 gave under 5 eV, which averaged 0.5 too wide. PBE0 was nearer above. Beyond 6.5 eV both fell short. The DFT code gives the levels and the moments, and our own scripts find the band edges among them."}, "notes": ["The DFT code calculated the crystal as relaxed in r²SCAN, with no atom moved, in PBE0, which has 25% exact exchange at every range, with the rest of exchange and correlation from PBE."], "values": {"band_gap_by_PBE0_in_eV": 3.86}, "structure": {"cell": {"a": 5.294, "c": 10.478}, "sites": [["Cu", "4a", 0, 0, 0], ["Al", "4b", 0, 0, 0.5], ["S", "8d", 0.2568, 0.25, 0.125]], "relaxed_in": "r²SCAN", "starting_structure": "a measured one from the Crystallography Open Database"}, "notes_on_the_results": {"notes": ["Band gap (PBE0): 3.86 eV, direct, at Γ. r²SCAN's own gap is 2.28 eV, and direct."]}, "run_times": {"this_calculation": ["PBE0 single point with band energies (8 atoms, 75 k-points, bands at 5 k-points): 36 s on 16 vCPUs (Intel Xeon)."]}}